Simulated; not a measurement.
{"formula": "InCr(BF4)F2", "space_group": "P1", "property": "band gap", "method": {"name": "HSE06, without phonons or spin–orbit coupling", "program": "dft", "known_error": "In our tests on 44 magnetic insulators of 3d metals, HSE06 missed the measured gap, mostly an edge of absorption, by 0.7 eV on average, and was usually too wide."}, "notes": ["The least direct gap is taken within one spin.", "Excitations within a partly filled d shell can absorb light far below this gap.", "HSE06 with spin–orbit coupling isn't set up here for magnets.", "Spin–orbit coupling, which is left out, may change this gap.", "Coordinates of k are in the reciprocal axes of the conventional cell.", "The remaining notes are on the crystal's structure and ground state.", "r²SCAN+U can choose the wrong magnetic order, or give one to a crystal that really has none."], "caution": "The crystal's structure or ground state is in some doubt; see the notes after the results.", "structure": {"cell": {"a": 4.822, "b": 5.489, "c": 5.922, "alpha": 96.1, "beta": 100.01, "gamma": 104.5}, "sites": [["In", "1a", 0, 0, 0], ["Cr", "1a", 0.2692, 0.7944, 0.6004], ["B", "1a", 0.6797, 0.3293, 0.461], ["F", "1a", 0.0164, 0.8353, 0.3279], ["F", "1a", 0.459, 0.4487, 0.4368], ["F", "1a", 0.5255, 0.7656, 0.8785], ["F", "1a", 0.5902, 0.1038, 0.5623], ["F", "1a", 0.7515, 0.2659, 0.2523], ["F", "1a", 0.9331, 0.4835, 0.6244]], "relaxed_in": "r²SCAN+U (U = 1 eV on Cr)", "starting_structure": "a calculated one from the Alexandria database"}, "values": {"band_gap_eV": 3.66, "gap_type": "indirect", "valence_top_at": "zone-boundary point k = (−0.5, 0.5, 0.5)", "conduction_bottom_at": "zone-boundary point k = (0, 0, 0.5)", "least_direct_gap_eV": 3.81, "least_direct_gap_at": "zone-boundary point k = (0.5, −0.5, 0)", "band_gap_with_spin_orbit_eV": null, "sizes_of_the_largest_moments_within_atomic_spheres_μB": {"Cr": 3.03}}, "ground_state": {"method": "r²SCAN+U", "program": "dft", "energy_above_hull_meV_per_atom": 92, "band_gap_eV": 2.23, "magnetic_order": "ferromagnetic", "kind_of_order_is_decided_in_this_method": false}, "notes_on_the_results": {"notes": ["Both edges belong to the majority spin.", "The remaining notes are on the crystal's structure and ground state.", "The lowest calculated mixture of competing phases rests on the fitted energy of Cr, with which that metal's compounds are usually off by 0.1 eV for each of its atoms, and seldom by over 0.3. Alloys and other metal-rich compounds of Cr are left out in r²SCAN+U, and one of them might lower the mixture.", "The magnetic order is undecided, since the lowest states are too close to rank with confidence.", "The gap depends on the order: in r²SCAN+U and on the same k-points, another state, with opposed spins and no net moment, has a gap that is 0.15 eV wider."]}, "run_times": {"this_property": ["HSE06 single point with band energies (9 atoms, 60 k-points, bands at 10 k-points, spin-polarised): 51 s on 16 vCPUs (AMD EPYC)."]}}